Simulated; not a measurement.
{"formula": "Mg2GeO4", "space_group": "Pnma", "property": "Seebeck coefficient against doping and temperature", "of": {"carriers": "holes"}, "method": {"name": "Boltzmann equation at a constant relaxation time, on HSE06's bands with spin–orbit coupling, as our own script fitted them to its levels and r²SCAN's", "program": "The DFT code and BoltzTraP2 26.3.1", "known_error": "In our only tests with gaps over 1 eV in r²SCAN, on three oxides and TiCoSb, whose gaps reach 2.2 eV, it fell short of all 14 measured coefficients, typically by a third. Our checks add no k-points between the lines that a note describes, so a value can occasionally be off by several times what they show, above all where many bands cross near an edge, as in a supercell."}, "notes": ["Each mass is that of one parabolic band with as many holes and the same conductivity or Seebeck coefficient.", "The values without an axis are for grains of all orientations side by side.", "While one sign of carrier conducts, the coefficient depends on how the relaxation time changes with energy, and not on its length. The second set of values has scattering in proportion to the density of states, which in doped crystals missed measurements by more, nearly always falling short, and sometimes had the wrong sign.", "Doping only moves the Fermi level in the static crystal's bands, which is crude at 10²¹ per cm³. Phonon drag and polarons are left out, and whether the crystal can be so doped or so heated isn't calculated.", "The remaining notes are on the crystal's structure and ground state.", "A real form can lie above another if it is made at high pressure or temperature. DFT can also misrank two forms, as r²SCAN puts rutile above anatase, and hcp Co above bcc.", "The gap in r²SCAN is typically 20 to 30% too narrow, by our tests."], "caution": "Some of these results are doubtful; see the notes after them.", "structure": {"cell": {"a": 10.292, "b": 6.023, "c": 4.913}, "sites": [["Mg", "4a", 0, 0, 0], ["Mg", "4c", 0.2243, 0.25, 0.4928], ["Ge", "4c", 0.4053, 0.25, 0.9356], ["O", "4c", 0.06, 0.25, 0.7292], ["O", "4c", 0.4082, 0.25, 0.2883], ["O", "8d", 0.1647, 0.521, 0.2661]], "relaxed_in": "r²SCAN", "starting_structure": "a calculated one from the Materials Project"}, "values": {"net_doping_per_cm3": [1e+18, 1e+19, 1e+20, 1e+21], "seebeck_coefficient_microvolt_per_K": {"300 K": [675, 477, 282, 110], "600 K": [764, 566, 369, 180], "900 K": [815, 616, 418, 225]}, "seebeck_coefficient_with_scattering_by_density_of_states_microvolt_per_K": {"300 K": [610, 413, 222, 57], "600 K": [699, 501, 304, 116], "900 K": [752, 554, 356, 163]}, "seebeck_coefficient_by_axis_microvolt_per_K": {"a": {"300 K": [667, 469, 273, 96], "600 K": [744, 546, 348, 158], "900 K": [794, 596, 398, 204]}, "b": {"300 K": [688, 491, 297, 129], "600 K": [789, 591, 393, 205], "900 K": [835, 636, 438, 243]}, "c": {"300 K": [682, 484, 290, 124], "600 K": [782, 583, 386, 198], "900 K": [831, 633, 435, 241]}}, "conductivity_over_relaxation_time_1e18_per_ohm_m_s": {"300 K": [0.012, 0.12, 1.2, 11], "600 K": [0.0096, 0.096, 0.95, 8.5], "900 K": [0.0071, 0.071, 0.7, 6.4]}, "conductivity_over_relaxation_time_by_axis_1e18_per_ohm_m_s": {"a": {"300 K": [0.022, 0.22, 2.2, 18], "600 K": [0.015, 0.15, 1.5, 13], "900 K": [0.01, 0.1, 1.0, 8.8]}, "b": {"300 K": [0.0094, 0.094, 0.94, 9.4], "600 K": [0.0086, 0.086, 0.86, 8.3], "900 K": [0.0071, 0.071, 0.7, 6.7]}, "c": {"300 K": [0.0058, 0.058, 0.57, 5.5], "600 K": [0.005, 0.05, 0.5, 4.7], "900 K": [0.004, 0.04, 0.4, 3.7]}}, "fermi_level_below_the_valence_band_top_eV": {"300 K": [-0.13, -0.07, -0.01, 0.08], "600 K": [-0.33, -0.22, -0.09, 0.04], "900 K": [-0.57, -0.39, -0.21, -0.02]}, "conductivity_mass_in_electron_masses": {"300 K": [2.3, 2.3, 2.3, 2.6], "600 K": [2.9, 2.9, 3.0, 3.3], "900 K": [4.0, 4.0, 4.0, 4.4]}, "seebeck_mass_in_electron_masses": {"300 K": [4.1, 4.1, 4.1, 4.0], "600 K": [4.1, 4.1, 4.1, 4.0], "900 K": [4.0, 4.0, 4.0, 4.0]}, "highest_power_factor_over_relaxation_time_1e10_W_per_m_K2_s": {"300 K": 14, "600 K": 28, "900 K": 33}, "doping_at_that_power_factor_per_cm3": {"300 K": 5e+20, "600 K": 1e+21, "900 K": 1e+21}, "seebeck_coefficient_at_that_power_factor_microvolt_per_K": {"300 K": 152, "600 K": 180, "900 K": 225}, "gap_of_these_bands_eV": 5.47}, "ground_state": {"method": "r²SCAN", "program": "dft", "energy_above_hull_meV_per_atom": 18, "magnetic_order": "none"}, "notes_on_the_results": {"notes": ["The bands are r²SCAN's, corrected by a fit to HSE06's own levels at 38 k-points. Near the edges the fit misses a point that is left out of it by about 6 meV, on average.", "The bands have a gap of 5.47 eV, against a gap of 4.36 eV in r²SCAN with spin–orbit coupling.", "Within 0.3 eV of their top, the valence bands have maxima at Γ (one valley), at Γ (one valley, 0.01 eV lower), at Γ (one valley, 0.16 eV lower), at the zone-boundary point k = (0.5, 0.5, 0) (one valley, 0.23 eV lower) and further off at other points. Here k is in the reciprocal axes of the conventional cell. Valleys with a barrier of under 15 meV between them count as one. Where two bands cross, the interpolation can make the crossing look like a valley.", "The sums count the calculated bands' states within 1.2 eV of the band edges, with BoltzTraP2's limit on the Fermi function's argument (fd._FD_XMAX) set to 60. For the second set, our script finds the mean squared velocity at each energy in bins of 0.005 meV, on up to eight randomly shifted k-meshes.", "BoltzTraP2 interpolated the bands from 504 k-points that symmetry leaves distinct, and misses further points near the edges by about 1 meV. The crystal's lattice planes lie up to 10.3 Å apart, so each k-point near a band edge was put on a line of 16 across the zone, at right angles to those planes. As a check, the sums were repeated with lines of half as many, and with a Fourier series that is smoother from one line to the next, each time with other random shifts. That changes the given tables of Seebeck coefficients and conductivities by 3% or less, with a coefficient's size taken as at least 86 μV/K and at most 500.", "The highest power factor is sought among the dopings of 10¹⁷ to 10²¹ per cm³ that give the coefficient the carriers' own sign, and leave the Fermi level within 0.5 eV of the gap. At 600 and 900 K it is still rising at one of those limits.", "The remaining notes are on the crystal's structure and ground state.", "The crystal lies 18 meV per atom above another structure of this formula, a measured one (COD 9010486) in space group Fd-3m."]}, "run_times": {"this_property": ["r²SCAN+SOC single point with band energies, 11 runs (28 atoms, 36 k-points): from 18 s (bands at 7 k-points) to 5.2 min (bands at 68 k-points) on 16 vCPUs, summing to 19 min.", "Gaussian-process model of a hybrid's correction to the bands, 3 runs: 1 to 2 s each on 4 vCPUs (Intel Xeon), summing to 4 s.", "HSE06+SOC single point with band energies, 5 runs (28 atoms, 18 k-points, bands at 6 k-points, light settings): 92 s to 1.9 min each on 32 vCPUs (AMD EPYC), summing to 9.1 min.", "BoltzTraP2, band interpolation and Boltzmann transport, 3 runs (28 atoms, 22 bands): from 24 s to 32 s (both of those: 504 irreducible k-points) on 4 vCPUs (AMD EPYC), summing to 81 s.", "BoltzTraP2, band interpolation and search for valleys (28 atoms, 22 bands, 103 irreducible k-points): 3 s on 4 vCPUs (AMD EPYC).", "Together these used 10 vCPU-hours."]}}